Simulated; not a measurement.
{"formula": "Sc5TiIr6", "space_group": "Immm", "property": "orbital make-up of the electronic states", "method": {"name": "r²SCAN, with Löwdin's projections of the states", "program": "our DFT code", "known_error": "In our tests on 61 crystals, our DFT code and VASP agreed within 0.05 eV on a centre and 1 point on a share nine times in ten, but another choice of orbitals often changes a share by 10 to 60% of itself, and typically moves a centre by 0.1 eV, or by 0.3 for an early metal's d and 0.7 for a metal's p."}, "notes": ["Our DFT code projects the states on free atoms' orbitals, made orthogonal by Löwdin's method, and our own script averages over energy, so counts and shares are approximate.", "A shell's centre is the mean energy of the middle 80% of its filled states, over all its element's atoms, and its marks are the means around their 10% and 90% points. Its count includes its share of the bonds, so a formally empty shell has one too.", "Energies are from the Fermi level, and states are counted down to −12 eV, or −17 for Sc 3d and Ti 3d. A shell may have gaps between its marks, so its centre is a mean and needn't be a level. Weight in a distant band can pull a mark far out, and the centre too.", "Densities of states are of both spins, and are converged to about 5%, except beside narrow peaks and in dips. Those at the Fermi level are averaged over about 0.1 eV, so beside a steep edge they take in its tail.", "The rest of the states lies in shells that aren't named, such as most elements' outer s, or in no orbital, as between the atoms. Most metals' empty p shells aren't projected on, so their neighbours' counts and shares take in part of that weight.", "The d shell of Sc is wide enough to take in part of the neighbours' states, so its weight in the filled states and at the Fermi level can be too high.", "These states are calculated without spin–orbit coupling, which would split Ir 5d."], "values": {"filled_shells": {"Sc 3d": {"electrons_per_atom": 1.9, "centre_eV": -3.32, "lower_mark_eV": -5.3, "upper_mark_eV": -1.3}, "Ti 3d": {"electrons_per_atom": 2.7, "centre_eV": -3.28, "lower_mark_eV": -5.2, "upper_mark_eV": -1.1}, "Ir 5d": {"electrons_per_atom": 8.1, "centre_eV": -3.44, "lower_mark_eV": -4.9, "upper_mark_eV": -2.0}}, "states_at_the_fermi_level_per_eV_per_atom": 0.59, "mean_states_per_eV_per_atom_in_ranges_from_the_fermi_level": {"−1.5 to 0 eV": 0.28, "−0.3 to 0 eV": 0.33, "0 to 0.3 eV": 0.72, "0 to 1.5 eV": 1.01}, "shares_at_the_fermi_level_percent": {"Ir 5d": 57, "Sc 3d": 17, "Ti 3d": 12, "the rest": 14}, "states_at_the_fermi_level_per_eV_per_atom_of_its_element": {"Sc 3d": 0.24, "Ti 3d": 0.81, "Ir 5d": 0.67}}, "structure": {"cell": {"a": 4.554, "b": 6.299, "c": 13.664}, "sites": [["Sc", "2a", 0, 0, 0], ["Sc", "4i", 0, 0, 0.332], ["Sc", "4j", 0.5, 0, 0.1665], ["Ti", "2d", 0.5, 0, 0.5], ["Ir", "4h", 0, 0.2399, 0.5], ["Ir", "8l", 0, 0.2552, 0.1621]], "relaxed_in": "r²SCAN", "starting_structure": "a calculated one from the Alexandria database"}, "ground_state": {"method": "r²SCAN", "program": "our DFT code", "energy_above_hull_meV_per_atom": 24, "magnetic_order": "none"}, "notes_on_the_results": {"notes": ["Within 1.5 eV of the Fermi level the density of states, per eV and atom and averaged over about 0.1 eV, is highest (1.40) at the upper end of that range. Within 1.5 eV of the Fermi level it is lowest (0.11) at −0.40 eV.", "The remaining notes are on the crystal's structure and ground state.", "Another structure of this formula, one from Alexandria in space group Immm, which starts out like the crystal and relaxes to a lower minimum, lies 7 meV per atom below the crystal."]}, "run_times": {"this_property": ["Our DFT code, r²SCAN single point with density of states (12 atoms, 8×8×8 k-mesh, 15×15×15 k-mesh for the density of states): 48 s on 16 vCPUs (AMD EPYC)."]}}